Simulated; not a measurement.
{"series": "surface segregation, as the face changes (dopant: In; its sublattice: cation sites; crystal: GaN; cover: none; strain: strained by −3.0% in its plane)", "what_changes": "the face", "about": "These values are gathered from the members' own records, and the series may have further members that aren't given here. A pair of members is compared in the methods that have both. The methods disagree on it if two put it in opposite orders, each by more than any stated margin, and it's otherwise too close to tell if one is within that margin. Signs are counted likewise. A percentage is null where the mean size is within the margin. Agreement between methods doesn't show that they're right.", "quantities": [{"quantity": "the segregation energy from a deep layer to the lowest site in the outermost layer of the atoms that it replaces, with any cover left in place, in eV", "methods_and_checks": ["Plane-wave PAW DFT on slabs in the DFT code, with no zero-point terms. The structures were relaxed with r²SCAN+rVV10, and any other method is a single point on those. This sort of step missed our check against measurements. Against 6 measured segregation enthalpies on Si(001) and Ge(001), r²SCAN+rVV10 was off by 0.29 eV on average (53% of their mean size), and too low in 4. On the same structures the error was 0.30 eV (53%) in HSE06-D3(BJ), 0.26 eV (47%) in rev-vdW-DF2, 0.28 eV (51%) in RPBE. Of 9 differences over 0.3 eV between those cases, r²SCAN+rVV10 had the right sign in 8, and was off by 0.39 eV (72%) on average. The references are all one laboratory's, from growth that may not have reached equilibrium, and no compound was checked. RPBE has no dispersion term, so can put a state that dispersion binds, as it does a large adsorbed molecule, far too high. The methods' agreement is therefore also counted without it. "], "members": [{"member": "(0001)-2×2 with metal adatoms", "r²SCAN+rVV10": -1.72, "HSE06-D3(BJ)": -1.72, "rev-vdW-DF2": -1.75, "RPBE": -1.83}, {"member": "(10-10)", "r²SCAN+rVV10": -0.46, "HSE06-D3(BJ)": -0.37, "rev-vdW-DF2": -0.52, "RPBE": -0.52, "ωB97M-V": -0.33}], "agreement": {"margin": 0.03, "all methods but RPBE": {"on_each_member's_sign": {"agree": 2, "disagree": 0}, "on_each_pair's_order": {"agree": 1, "disagree": 0}}, "all methods": {"on_each_member's_sign": {"agree": 2, "disagree": 0}, "on_each_pair's_order": {"agree": 1, "disagree": 0}}, "HSE06-D3(BJ) against r²SCAN+rVV10": {"on_each_member's_sign": {"agree": 2, "disagree": 0}, "on_each_pair's_order": {"agree": 1, "disagree": 0}, "mean_difference": 0.045, "mean_absolute_difference_as_percent_of_the_mean_size": 4.1, "mean_absolute_difference_in_changes_between_members_as_percent_of_their_mean_size": 7.1}, "rev-vdW-DF2 against r²SCAN+rVV10": {"on_each_member's_sign": {"agree": 2, "disagree": 0}, "on_each_pair's_order": {"agree": 1, "disagree": 0}, "mean_difference": -0.045, "mean_absolute_difference_as_percent_of_the_mean_size": 4.1, "mean_absolute_difference_in_changes_between_members_as_percent_of_their_mean_size": 2.4}, "RPBE against r²SCAN+rVV10": {"on_each_member's_sign": {"agree": 2, "disagree": 0}, "on_each_pair's_order": {"agree": 1, "disagree": 0}, "mean_difference": -0.085, "mean_absolute_difference_as_percent_of_the_mean_size": 7.8, "mean_absolute_difference_in_changes_between_members_as_percent_of_their_mean_size": 4.0}}}, {"quantity": "the segregation energy from a deep layer to the lowest site in the second outermost layer of the atoms that it replaces, with any cover left in place, in eV", "methods_and_checks": ["Plane-wave PAW DFT on slabs in the DFT code, with no zero-point terms. The structures were relaxed with r²SCAN+rVV10, and any other method is a single point on those. This sort of step missed our check against measurements. Against 6 measured segregation enthalpies on Si(001) and Ge(001), r²SCAN+rVV10 was off by 0.29 eV on average (53% of their mean size), and too low in 4. On the same structures the error was 0.30 eV (53%) in HSE06-D3(BJ), 0.26 eV (47%) in rev-vdW-DF2, 0.28 eV (51%) in RPBE. Of 9 differences over 0.3 eV between those cases, r²SCAN+rVV10 had the right sign in 8, and was off by 0.39 eV (72%) on average. The references are all one laboratory's, from growth that may not have reached equilibrium, and no compound was checked. RPBE has no dispersion term, so can put a state that dispersion binds, as it does a large adsorbed molecule, far too high. The methods' agreement is therefore also counted without it. "], "members": [{"member": "(0001)-2×2 with metal adatoms", "r²SCAN+rVV10": -0.93, "HSE06-D3(BJ)": -0.88, "rev-vdW-DF2": -0.94, "RPBE": -0.94, "ωB97M-V": -0.85}, {"member": "(10-10)", "r²SCAN+rVV10": 0.03, "HSE06-D3(BJ)": 0.05, "rev-vdW-DF2": 0.0, "RPBE": -0.03, "ωB97M-V": 0.06}], "agreement": {"margin": 0.03, "all methods but RPBE": {"on_each_member's_sign": {"agree": 1, "disagree": 0, "too_close_to_tell": 1}, "on_each_pair's_order": {"agree": 1, "disagree": 0}}, "all methods": {"on_each_member's_sign": {"agree": 1, "disagree": 0, "too_close_to_tell": 1}, "on_each_pair's_order": {"agree": 1, "disagree": 0}}, "HSE06-D3(BJ) against r²SCAN+rVV10": {"on_each_member's_sign": {"agree": 1, "disagree": 0, "too_close_to_tell": 1}, "on_each_pair's_order": {"agree": 1, "disagree": 0}, "mean_difference": 0.035, "mean_absolute_difference_as_percent_of_the_mean_size": 7.3, "mean_absolute_difference_in_changes_between_members_as_percent_of_their_mean_size": 3.1}, "rev-vdW-DF2 against r²SCAN+rVV10": {"on_each_member's_sign": {"agree": 1, "disagree": 0, "too_close_to_tell": 1}, "on_each_pair's_order": {"agree": 1, "disagree": 0}, "mean_difference": -0.02, "mean_absolute_difference_as_percent_of_the_mean_size": 4.2, "mean_absolute_difference_in_changes_between_members_as_percent_of_their_mean_size": 2.1}, "ωB97M-V against r²SCAN+rVV10": {"on_each_member's_sign": {"agree": 1, "disagree": 0, "too_close_to_tell": 1}, "on_each_pair's_order": {"agree": 1, "disagree": 0}, "mean_difference": 0.055, "mean_absolute_difference_as_percent_of_the_mean_size": 11.5, "mean_absolute_difference_in_changes_between_members_as_percent_of_their_mean_size": 5.2}, "RPBE against r²SCAN+rVV10": {"on_each_member's_sign": {"agree": 1, "disagree": 0, "too_close_to_tell": 1}, "on_each_pair's_order": {"agree": 1, "disagree": 0}, "mean_difference": -0.035, "mean_absolute_difference_as_percent_of_the_mean_size": 7.3, "mean_absolute_difference_in_changes_between_members_as_percent_of_their_mean_size": 5.2}}}]}